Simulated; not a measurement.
{"formula": "Mg5Au6Zn", "space_group": "Immm", "property": "Mössbauer parameters", "of": {"nucleus": "197Au"}, "method": {"name": "r²SCAN", "program": "dft", "known_error": "Those of linear gold(I) were 11 to 38% too small, and those of square-planar gold(III) up to 1.9 mm/s off, most of all where the measured one is near zero."}, "notes": ["Spin–orbit coupling is left out, which can move the gradients at and beside Au. In our tests it moved some heavy elements' by next to nothing, and Bi's in Bi₂Se₃ by over half.", "The line was fitted to shifts from −1.47 to +2.45 mm/s, so one outside that range may be further off."], "caution": "Some of these results are doubtful; see the notes after them.", "structure": {"cell": {"a": 4.604, "b": 6.486, "c": 13.788}, "sites": [["Mg", "2a", 0, 0, 0], ["Mg", "4i", 0, 0, 0.3286], ["Mg", "4j", 0.5, 0, 0.166], ["Au", "4h", 0, 0.2409, 0.5], ["Au", "8l", 0, 0.2558, 0.1621], ["Zn", "2d", 0.5, 0, 0.5]], "relaxed_in": "r²SCAN", "starting_structure": "a calculated one from the Alexandria database"}, "values": {"sites": {"Au1": {"isomer_shift_mm_per_s": null, "quadrupole_splitting_mm_per_s": -0.42}, "Au2": {"isomer_shift_mm_per_s": null, "quadrupole_splitting_mm_per_s": -0.24}}}, "ground_state": {"method": "r²SCAN", "program": "dft", "energy_above_hull_meV_per_atom": 3, "magnetic_order": "none"}, "notes_on_the_results": {"notes": ["The parameters are for atoms at rest. Velocities are for the γ ray of 77.3 keV. The splitting has the sign of eQVzz, for the ground level's tabulated quadrupole moment Q of +547 mb (Stone, IAEA, INDC(NDS)-0833, 2021). A site's number counts its element's sites in the structure's order.", "At Au1 the isomer shift comes out as +3.56 mm/s.", "At Au1, a coarser mesh of k-points changes the quadrupole splitting by 0.11 mm/s.", "So its gradient, in 10²¹ V/m², isn't given as a value: Vzz = −3.75 along a and η = 0.61.", "At Au2 the isomer shift comes out as +4.10 mm/s.", "At Au2, a coarser mesh of k-points changes the quadrupole splitting by 0.10 mm/s.", "So its gradient, in 10²¹ V/m², isn't given as a value: Vzz = −2.21 along its bonds to Mg and Zn and η = 0.32.", "By Löwdin's projections in the DFT code, Au1's d orbitals hold 9.82 electrons, and dxy + dx²−y² − (dxz + dyz)/2 − dz² is +0.01, with z along the axis of Vzz; Au2's d orbitals hold 9.83 electrons, and dxy + dx²−y² − (dxz + dyz)/2 − dz² is +0.01, with z along the axis of Vzz. These counts move charge from anions to cations, so they compare only between sites with like neighbours, and to about 0.03 electron. A positive imbalance makes Vzz more positive, but uneven p orbitals, which aren't counted, often outweigh it.", "The isomer shift is against a source in Pt, from the density at the nucleus by a straight line that is fitted to the measured shifts of 12 sites. It misses those by nearly a fifth of their range, so the shift isn't given as a value."]}, "run_times": {"this_property": ["r²SCAN single point with electric field gradients (12 atoms, 960 k-points): 74 s on 4 vCPUs (Intel Xeon).", "r²SCAN single point with electric field gradients on a coarser k-mesh as a check (12 atoms, 480 k-points): 1.8 min on 4 vCPUs (Intel Xeon).", "r²SCAN single point (12 atoms, 480 k-points): 15 s on 16 vCPUs (AMD EPYC).", "Together these used 16 vCPU-minutes."]}}